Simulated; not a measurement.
{"formula": "InAl3N4", "space_group": "Cm", "property": "point defect", "of": {"defect": "N on Al's site", "site": ["Al", "2a", 0.4968, 0, 0.5036]}, "method": {"name": "HSE06 supercell at one k-point, with the atoms held where r²SCAN left them after a search in PBEsol, and corrected for its size", "program": "VASP 6.6.1, with our DFT code for the band gap and the permittivities, and pydefect 0.10.1 for the correction", "known_error": "This sort of defect wasn't checked systematically, but donors' levels deeper than 0.1 eV were 0.3 eV from measured ones on average, and anion vacancies' 0.5 eV."}, "notes": ["Only the nearest neighbours are listed, so longer bonds may be left out.", "The remaining notes are on the crystal's structure and ground state.", "The gap in r²SCAN is typically 20 to 30% too narrow, by our tests."], "caution": "Some of these results are doubtful; see the notes after them.", "structure": {"cell": {"a": 11.774, "b": 3.202, "c": 5.575, "beta": 117.84}, "sites": [["In", "2a", 0, 0, 0], ["Al", "2a", 0.2443, 0, 0.5813], ["Al", "2a", 0.4968, 0, 0.5036], ["Al", "2a", 0.7546, 0, 0.0932], ["N", "2a", 0.2037, 0, 0.2049], ["N", "2a", 0.4232, 0, 0.734], ["N", "2a", 0.6861, 0, 0.6944], ["N", "2a", 0.9375, 0, 0.2983]], "relaxed_in": "r²SCAN", "starting_structure": "an ordered model of a disordered alloy, made by putting other elements into a structure from the Materials Project or the Crystallography Open Database and relaxing it with the learned potential PET-OMat"}, "values": {"host_band_gap_eV": 3.5, "stable_charges": [2, 1, 0, -1], "further_charges_may_be_stable": true, "transition_levels": [{"charges": "+2/+1", "above_valence_band_eV": 0.56, "below_conduction_band_eV": 2.95}, {"charges": "+1/0", "above_valence_band_eV": 1.69, "below_conduction_band_eV": 1.81}, {"charges": "0/-1", "above_valence_band_eV": 2.22, "below_conduction_band_eV": 1.28}]}, "ground_state": {"method": "r²SCAN", "program": "our DFT code", "energy_above_hull_meV_per_atom": 85, "magnetic_order": "none"}, "repeats": [{"of": "the study of a defect in HSE06", "report": ["Our DFT code repeated one HSE06 run for each charge that counts, on the structure that was picked from VASP's runs, with its own PAW files. Counting from the valence-band top, it has (+2/+1) at 0.57 eV (0.56 eV); (+1/0) at 1.70 eV (1.69 eV); (0/−1) at 2.21 eV (2.22 eV). VASP's values are in brackets. The gap, the step from the supercell's k-point to the true valence-band top and the permittivity weren't repeated. Our DFT code's orbitals weren't examined, so VASP's runs decide which states count."], "run_times": {"this_calculation": ["Our DFT code, HSE06 single point, 6 runs (72 atoms, 1 k-point): from 30 s (charged cell) to 58 s (spin-polarised, charged cell) on 16 vCPUs (AMD EPYC), summing to 4.0 min.", "pydefect, finite-size charge corrections, 4 runs: 2 s each on 4 vCPUs (Intel Xeon), summing to 8 s.", "Our DFT code, r²SCAN single point with band energies (8 atoms, 225 k-points, bands at 26 k-points): 8 s on 4 vCPUs (AMD EPYC).", "Together these used 66 vCPU-minutes."]}}], "notes_on_the_results": {"notes": ["Charges from +2 to −2 were calculated, in a supercell of 72 atoms whose images lie 9.6 Å apart. There, at one mean-value k-point, away from Γ, VASP relaxed 21 defect structures with PBEsol, and then, with r²SCAN, the best at each charge that the defect held. A relaxation stops, often at its first step in the second functional, once it is predicted to gain under 4 meV more in the first or 8 meV in the second, and that gain is counted. One that runs out of steps may have up to 50 meV left. The size correction (after Kumagai and Oba) uses a static permittivity of 8.7 to 9.7 by axis. Of three sites it is on the one that is lowest at a charge of +2, by 0.46 and 0.54 eV in PBEsol. Its other charges were started only there, and on another site its levels may differ.", "VASP then ran HSE06 on five of the defect's structures and on the perfect cell, with the atoms held. Those are the states that were stable in r²SCAN or might become so, and the hybrid hasn't tested any other charge. The valence-band top is the perfect cell's highest level, moved by r²SCAN's step from its k-point to the true top, and the gap of 3.5 eV is HSE06's by our DFT code.", "As the Fermi level rises through the gap, the defect's charge seems to go from +2 to +1, then 0, then −1. (+2/+1) lies 0.56 eV above the valence-band top and 2.95 eV below the conduction-band bottom. (+1/0) lies 1.69 eV above the valence-band top and 1.81 eV below the conduction-band bottom. (0/−1) lies 2.22 eV above the valence-band top and 1.28 eV below the conduction-band bottom.", "Counting from the valence-band top, the study from r²SCAN's energies, in the same gap, has (+2/+1) at 0.73 eV; (+1/0) at 1.73 eV; (0/−1) at 2.15 eV.", "At a charge of +2, it has 3 N at 1.37 to 1.40 Å, where Al had 4 N at 1.85 to 1.97 Å, and lies 0.6 Å off the site. At a charge of +1, with one unpaired electron and 58% of the atoms' spin on one N, it has 3 N at 1.41 to 1.47 Å, where Al had 4 N at 1.85 to 1.97 Å, and lies 0.5 Å off the site. At a charge of 0, it has 3 N at 1.46 to 1.57 Å, where Al had 4 N at 1.85 to 1.97 Å, and lies 0.3 Å off the site. At a charge of −1, with one unpaired electron and 71% of the atoms' spin on one N, it has 2 N at 1.44 to 1.48 Å, where Al had 4 N at 1.85 to 1.97 Å, and lies 0.5 Å off the site.", "At a charge of −2, HSE06 leaves a force of 1.9 eV/Å, net of any in the perfect cell, on an atom of a localised state that misses being stable by 0.21 eV, so that state might gain up to some tenths of an eV by relaxing.", "The study in r²SCAN has these doubts, which the hybrid hasn't tested. A separate search, for the crystal's doping limits, found this defect lower, with a formation energy at the valence-band top of 3.72 eV at a charge of +3, 11.75 eV at −2, 14.47 eV at −3 and 18.57 eV at −4, though perhaps on another site. So a stable charge or a level may be missing or wrong here.", "HSE06 often makes so wide a gap too narrow, by a few tenths of an eV or, in the widest, by over 2 eV, so levels may lie further from one edge or both than is given, and one just inside the true gap may be missed."]}, "run_times": {"this_property": ["Our DFT code, r²SCAN single point (8 atoms, 96 k-points): 5 s on 4 vCPUs (AMD EPYC).", "Our DFT code, HSE06 single point with band energies (8 atoms, 108 k-points, bands at 1 k-point): 18 s on 16 vCPUs (AMD EPYC).", "Our DFT code, r²SCAN single point with band energies (8 atoms, 225 k-points, bands at 4 k-points): 6 s on 4 vCPUs (AMD EPYC).", "Our DFT code, r²SCAN DFPT Γ-point phonons, permittivity and Born charges with their ground state (8 atoms, 160 k-points, further k-points of its own for the field's response): 17 s on 16 vCPUs (AMD EPYC).", "pydefect, finite-size charge corrections, 24 runs: 2 s each on 4 vCPUs (Intel Xeon), summing to 48 s.", "Its runs, timed or not, include those on the perfect crystal, and the semilocal search for the defect's structures."]}}